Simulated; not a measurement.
{"formula": "Se", "space_group": "Cc", "property": "relaxed structure and formation energy", "method": {"name": "r²SCAN+rVV10", "program": "dft", "known_error": "On crystals of molecules or chains in our tests, it missed measured formation enthalpies by 0.07 eV per atom and volumes by 3% on average. Its competing phases and elements may have used any of our builds. Put on one zero, their energies agreed within 0.13 meV per atom in nine of ten, but about one magnetic run in fifty ended in another state."}, "notes": ["The hull is built from a list of measured and predicted phases of these elements, in the same method. Most of those were relaxed by a learned potential and then loosely by DFT, which in a few left the potential's cell as it was.", "A label such as Se1 counts that element's sites, in the structure's order.", "The formation energy is relative to trigonal Se.", "The gap in r²SCAN+rVV10 is typically 20 to 30% too narrow, by our tests."], "structure": {"cell": {"a": 8.523, "b": 14.423, "c": 6.378, "beta": 117.86}, "sites": [["Se", "4a", 0, 0.0382, 0], ["Se", "4a", 0.1566, 0.3509, 0.5847], ["Se", "4a", 0.1597, 0.0768, 0.393], ["Se", "4a", 0.2863, 0.3065, 0.984], ["Se", "4a", 0.3543, 0.1493, -0.007]], "relaxed_in": "r²SCAN+rVV10", "before_relaxation": {"source": "a calculated one from the Open Quantum Materials Database", "space_group": "Cc", "cell": {"a": 9.199, "b": 14.289, "c": 6.394, "beta": 118.43}, "sites": [["Se", "4a", 0, 0.0443, 0], ["Se", "4a", 0.1198, 0.3515, 0.5672], ["Se", "4a", 0.1474, 0.077, 0.4009], ["Se", "4a", 0.2722, 0.3126, 0.9739], ["Se", "4a", 0.3435, 0.1519, 0.0045]]}}, "values": {"formation_energy_eV_per_atom": 0.102, "energy_above_hull_meV_per_atom": 102, "cohesive_energy_eV_per_atom": 2.6, "band_gap_eV": 1.54, "gap_is_direct": false, "least_direct_gap_eV": 1.76, "density_g_per_cm3": 3.78, "volume_Å3_per_atom": 34.65, "magnetic_order": "none", "dimensions_of_bonding": 1, "is_polar": true, "nearest_neighbours_Å": {"Se–Se": 2.29}, "neighbours": {"Se1": "2 Se at 2.29 and 2.44 Å (110° apart)", "Se2": "2 Se at 2.34 and 2.36 Å (100° apart)", "Se3": "2 Se at 2.29 and 2.44 Å (91° apart)", "Se4": "2 Se at 2.33 and 2.34 Å (106° apart)", "Se5": "2 Se at 2.33 and 2.36 Å (104° apart)"}}, "measured": ["Measured on Se (gray, helical chains, P3121): band gap 1.84 eV.", "Measured on Se (grey selenium): band gap 1.8 eV (300 K).", "Measured on Se (hexagonal selenium, P3121): band gap 1.8 eV (quoted experimental value).", "Measured on Se (hexagonal, P3121): cohesive energy 2.25 eV per atom.", "Measured on Se (P3121): cohesive energy 217 kJ/mol, or 2.25 eV per atom (0 K).", "Measured on Se (α, blue, hexagonal, P3121): density 4.79 g/cm³ (293 K).", "Measured on Se (metallic, P3121): density 4.79 g/cm³ (298 K).", "Measured on Se (amorphous, vitreous): formation enthalpy 5 kJ/mol (298 K).", "Measured on Se (amorphous, vitreous): formation enthalpy 5 kJ/mol, or 0.0518 eV/atom (298 K, relative to gray Se).", "Measured on Se (P21/c): formation enthalpy 2.151 kJ/mol, or 0.02229 eV/atom (0 K, evaluated calorimetry).", "Measured on Se (P3221): smallest direct gap 1.95 eV (at an unstated temperature).", "Measured on Se (P21/c): volume 29.81 Å³/atom (299 K, diffraction).", "Measured on Se (P21/c): volume 29.25 Å³/atom (150 K, diffraction)."], "notes_on_the_results": {"notes": ["DFT reaches this structure both by itself and after a learned potential has taken the relaxation's first steps. No distortion of lower symmetry was looked for, except any that an order of spins or orbitals brings, so the crystal may be unstable against one.", "The strongest bonds, judged by their lengths, form chains, and the shortest contact between those is Se–Se at 3.44 Å.", "Another structure of this formula, a measured one (COD 9008579) in space group P3_221, lies 102 meV per atom below the crystal. That structure has a formation energy of 0.000 eV per atom and 26.8 Å³ per atom, and is listed with 3 atoms in its primitive cell. On its own mesh of k-points, that structure's gap is 1.1 eV in r²SCAN+rVV10.", "No moments survive from a start with parallel spins.", "The band gap is indirect, from a point near k = (0, 0.34, 0) to a point near k = (0.47, 0, −0.51). The least direct gap lies at a point near k = (0, 0.53, 0). Here k is in the reciprocal axes of the conventional cell."]}, "run_times": {"relaxation_and_ground_state": ["The learned potential PET-MAD, first guess at the structure, which DFT may not use (10 atoms): 14 s on 4 vCPUs (AMD EPYC).", "r²SCAN+rVV10 single point, 2 runs (10 atoms, spin-polarised): 29 s (24 k-points) and 32 s (36 k-points) on 4 vCPUs (AMD EPYC).", "r²SCAN+rVV10 relaxation, 5 runs (10 atoms): from 13 s (3×3×3 k-mesh, 9 steps) to 20 s (24 k-points, 12 steps) on 16 vCPUs (AMD EPYC), summing to 79 s.", "r²SCAN+rVV10 single point with band energies, 2 runs (10 atoms, 36 k-points): 9 s (bands at 37 k-points) and 15 s (bands at 91 k-points) on 16 vCPUs (AMD EPYC).", "r²SCAN+rVV10 single point with band energies (10 atoms, 36 k-points, bands at 17 k-points): 22 s on 4 vCPUs (AMD EPYC).", "Together these used 34 vCPU-minutes."]}}